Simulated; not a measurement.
{"subject": "A step of wet etching: the B–O bond of [B(OH)₃–OSiH₃]⁻, attacked in water by OH⁻, with 3 further water molecules", "context": "The cluster is a free molecule that stands for one site of borosilicate glass, with no lattice to hold it. The etchant is met in TMAH, KOH and ammonia baths. Clusters and etchants are crossed systematically, so this needn't be a workable etch, and one step's rate isn't a film's etch rate.", "cluster_smiles": "O[B-:1](O)(O)[O:2][SiH3]", "etchant_smiles": "[OH-:3]", "numbered_atoms": "1 is the centre, 2 leaves it, and 3 or an atom like it attacks. Protons on N, O, S and halogens are free to move, so the names are of the starting forms.", "total_charge": -2, "method": {"search": "A learned potential (OrbMol-v2), with a correction for the solvent that we fitted to DFT, searched at random for the complexes, intermediates and saddles, with protons passing directly or by way of the other molecules. It kept only paths on which the named etchant breaks the named bond, though a water may bind the centre too, and which leave the cluster's other bonds whole. So an attack by another of the molecules, on another bond or on a capping group may be faster. Most of that search ran on a quicker network that we taught to copy the potential, which then refined the lowest. All structures are closed shells, so no path by way of radicals, or of the solid's own electrons and holes, was searched.", "structures_and_vibrations": "B3LYP-D4 in PySCF, in a C-PCM continuum of water with SMD's radii (but at least 2 Å for metals), then converged the lowest candidates, followed each saddle downhill to both its ends by relaxations in short steps, and gave the vibrations, by differences of its forces. Its basis is def2-SVP on H to F, and def2-TZVP on heavier atoms without the main groups' f functions, with diffuse functions on N, chalcogens and halogens. Every structure, vibration and energy here is from DFT or beyond. ", "energies": "Final energies are single points by PySCF, in the def2-TZVPD basis with density fitting, in SMD's continuum of water at 25 °C, with SMD18's radii for Br and I and at least 2 Å for each metal. Elements past Kr have def2's scalar-relativistic core potentials, and there is no other relativity, no spin–orbit coupling and no counterpoise correction. The second continuum is C-PCM, with 1.2 times the van der Waals radii (1.32 Å for H, and at least 2.4 Å for metals) and no surface tensions. The values in a vacuum are on the same structures. There most ions with two or more negative charges don't bind their last electrons, which only the basis holds in. CCSD(T) is a composite estimate of its basis limit in a vacuum, with ωB97M-V's solvation energy added: Hartree–Fock in quadruple zeta, MP2's correlation extrapolated from triple and quadruple zeta (both by PySCF), and Psi4's DLPNO-CCSD(T) less its local MP2 in triple zeta, with its normal cut-offs, but for a tight one on pairs and looser ones on triples. The bases are jun-cc-pV(n+d)Z for H, B to F and Al to Cl, cc-pwCVnZ for the d block, and aug-cc-pwCVnZ less its highest diffuse shell for the heavier p block, with core potentials from Cu on. The d block's outer cores and the heavier p block's d shells are correlated, and other cores are frozen. On 14 small reactions of ours, the local approximation was 0.014 eV (0.6% of their mean size) from canonical CCSD(T) on average, and at most 0.04 eV (3%), and bound every complex a little too weakly.", "charges_and_bond_orders": "Charges, Wiberg's bond orders (both in intrinsic atomic orbitals) and frontier levels are ωB97M-V's in SMD. Atoms are numbered by their lines in that point's own structure, and angles are in degrees.", "free_energies": "A free energy adds to each method's energy the zero-point and thermal terms of a rigid rotor and harmonic oscillator, with Grimme's free-rotor entropy for soft modes, at 1 mol/L. Each state is the lowest arrangement that was found for it, with no symmetry number or entropy of conformers, so values are for one bond. Changes of conformer and of hydrogen bonds, the moves of protons away from an intermediate's centre or within the reactants' and products' complexes, and a metal's uptake of water are all taken to be fast.", "barriers_and_rates": "The barrier is the largest rise in free energy along the path, from the separate reactants, their complex, or any intermediate that is reached before that rise's top. B3LYP-D4, with estimated thermal terms, judges which minima off the path are so reached. But where such a minimum seemed deep enough to raise the barrier, and its way in lay within about 30 kJ/mol of that top, ωB97M-V at 25 °C settles it for all methods. Every method's barrier is along the path that is lowest by ωB97M-V, which needn't be its own lowest. Rates are Eyring's, with no tunnelling or recrossing. The continuum is that of pure water at 25 °C at every temperature, which is a rough stand-in for a hot or concentrated bath, and its own entropy is counted in the energy. Bringing molecules together costs a gas's entropy here, so a barrier from the separate reactants probably grows too fast with temperature, by roughly 15 kJ/mol in 100 K, and these rates give no reliable activation energy."}, "known_errors": "These calculations missed their check against measurements, in every method. On 31 measured rates of molecules in water, ωB97M-V's barriers are 13 kJ/mol (17%) off on average, which is over a hundredfold in rate. It orders 49 of 53 clearly different pairs of molecules' rates rightly, but its differences are about as far off as the measured ones are large. Against 19 etch rates of Si, Ge and their compounds, each taken as one site's barrier, it's 27 kJ/mol (30%) off, and orders only 16 of 21 clear pairs rightly, so it doesn't predict selectivities. Its 22 activation energies are 30 kJ/mol (51%) too low on average. No molecule tested an oxidation, fluoride's attack on Si, or any bond of Si or Ge but Si–O, and nothing tested HfO₂, ZrO₂, a low-k film or any III–V compound but AlN. For four reactions of fluoroborates, ωB97M-V's barriers are 16 kJ/mol (17%) off on average. Water's own path also runs in such a bath, so a barrier above water's doesn't mean that this etchant slows the step. In our own tests, three new searches in place of the one, with an earlier and less thorough way of following them up, moved 102 barriers by 4 kJ/mol (6%) on average, 13 of them by over 10, and by at most 26. Converging and vibrating the structures again in a triple-zeta basis on every atom moved 21 smaller cases' barriers by 1.2 kJ/mol (1.4%) on average, and by at most 4. The forces leave out the grid's response. Adding it, on a finer grid, moved 34 structures' free energies by 0.3 kJ/mol on average (0.4% of a typical barrier), and by at most 3.", "separate_reactants": {"about": "The zero of every level is the cluster alone at 1 mol/L, and the etchant together with its waters at 1 mol/L, each in the continuum.", "cluster": {"centre": "B2", "centre's_charge": 0.88, "centre's_neighbours": [{"atoms": "B2–O5", "group": "O(Si), which leaves", "length_ang": 1.493, "bond_order": 0.72, "charge": -0.94, "hydrogen_bonds_accepted": 0}, {"atoms": "B2–O1", "group": "OH", "length_ang": 1.477, "bond_order": 0.78, "charge": -0.85, "hydrogen_bonds_accepted": 0, "angle_from_the_leaving_atom": 109}, {"atoms": "B2–O3", "group": "OH", "length_ang": 1.475, "bond_order": 0.77, "charge": -0.84, "hydrogen_bonds_accepted": 0, "angle_from_the_leaving_atom": 107}, {"atoms": "B2–O4", "group": "OH", "length_ang": 1.473, "bond_order": 0.78, "charge": -0.85, "hydrogen_bonds_accepted": 0, "angle_from_the_leaving_atom": 112}], "highest_filled_eV": -9.996, "lowest_empty_eV": 0.833}, "etchant_with_its_waters": {"molecules": "OH⁻ + 3 H₂O", "highest_filled_eV": -9.85}}, "mechanism": "dissociative: the bond breaks before the new group binds", "lowest_path_found": [{"point": "the reactants' complex", "molecules": "BSiH₆O₄⁻ + OH⁻ + 3 H₂O", "free_energy_at_25_C_kJ_per_mol": {"ωB97M-V": 34.2, "PBE0-D3(BJ)": 33.9, "r²SCAN-D4": 27.2, "LC-ωPBE-D3(BJ)": 41.7, "CCSD(T)": 37.4, "ωB97M-V in C-PCM": 29.4}, "energy_without_thermal_terms_by_ωB97M-V_kJ_per_mol": -39.6, "centre": "B2", "centre's_charge": 0.86, "centre's_neighbours": [{"atoms": "B2–O5", "group": "O(Si), which leaves", "length_ang": 1.525, "bond_order": 0.68, "charge": -0.92, "hydrogen_bonds_accepted": 1}, {"atoms": "B2–O1", "group": "OH", "length_ang": 1.444, "bond_order": 0.85, "charge": -0.86, "hydrogen_bonds_accepted": 0, "angle_from_the_leaving_atom": 110}, {"atoms": "B2–O3", "group": "OH", "length_ang": 1.484, "bond_order": 0.75, "charge": -0.79, "hydrogen_bonds_accepted": 1, "angle_from_the_leaving_atom": 109}, {"atoms": "B2–O4", "group": "OH", "length_ang": 1.476, "bond_order": 0.79, "charge": -0.82, "hydrogen_bonds_accepted": 0, "angle_from_the_leaving_atom": 109}]}, {"point": "saddle 1", "what": "Between the two ends of its descents, B2–O5 breaks.", "unstable_mode_per_cm": "259i", "that_mode_mostly_changes": ["B2–O5"], "free_energy_at_25_C_kJ_per_mol": {"ωB97M-V": 57.3, "PBE0-D3(BJ)": 55.7, "r²SCAN-D4": 45.8, "LC-ωPBE-D3(BJ)": 66.6, "CCSD(T)": 62.8, "ωB97M-V in C-PCM": 52.7}, "energy_without_thermal_terms_by_ωB97M-V_kJ_per_mol": -6.4, "centre": "B2", "centre's_charge": 0.88, "centre's_neighbours": [{"atoms": "B2–O5", "group": "O(Si), which leaves", "length_ang": 2.055, "bond_order": 0.27, "charge": -1.0, "hydrogen_bonds_accepted": 2}, {"atoms": "B2–O1", "group": "OH", "length_ang": 1.414, "bond_order": 0.9, "charge": -0.78, "hydrogen_bonds_accepted": 0, "angle_from_the_leaving_atom": 101}, {"atoms": "B2–O3", "group": "OH", "length_ang": 1.39, "bond_order": 0.96, "charge": -0.82, "hydrogen_bonds_accepted": 0, "angle_from_the_leaving_atom": 100}, {"atoms": "B2–O4", "group": "OH", "length_ang": 1.404, "bond_order": 0.92, "charge": -0.81, "hydrogen_bonds_accepted": 0, "angle_from_the_leaving_atom": 99}]}, {"point": "intermediate 1", "what": "an intermediate with the bond broken and nothing in its place", "molecules": "BH₃O₃ + SiH₃O⁻ + OH⁻ + 3 H₂O", "free_energy_at_25_C_kJ_per_mol": {"ωB97M-V": 30.4, "PBE0-D3(BJ)": 18.8, "r²SCAN-D4": 12.6, "LC-ωPBE-D3(BJ)": 37.5, "CCSD(T)": 30.9, "ωB97M-V in C-PCM": 18.2}, "energy_without_thermal_terms_by_ωB97M-V_kJ_per_mol": -37.2, "centre": "B2", "centre's_charge": 0.95, "centre's_neighbours": [{"atoms": "B2–O5", "group": "O(Si), which leaves", "length_ang": 3.479, "bond_order": 0, "charge": -1.05, "hydrogen_bonds_accepted": 3}, {"atoms": "B2–O1", "group": "OH", "length_ang": 1.388, "bond_order": 0.96, "charge": -0.77, "hydrogen_bonds_accepted": 0, "angle_from_the_leaving_atom": 158}, {"atoms": "B2–O3", "group": "OH", "length_ang": 1.361, "bond_order": 1.05, "charge": -0.8, "hydrogen_bonds_accepted": 0, "angle_from_the_leaving_atom": 39}, {"atoms": "B2–O4", "group": "OH", "length_ang": 1.371, "bond_order": 1.0, "charge": -0.78, "hydrogen_bonds_accepted": 1, "angle_from_the_leaving_atom": 87}], "imaginary_modes_counted_as_real_per_cm": ["35i"]}, {"point": "saddle 2", "what": "Between the two ends of its descents, B2–O8 forms.", "unstable_mode_per_cm": "222i", "that_mode_mostly_changes": ["B2–O8"], "free_energy_at_25_C_kJ_per_mol": {"ωB97M-V": 58.9, "PBE0-D3(BJ)": 54.5, "r²SCAN-D4": 45.2, "LC-ωPBE-D3(BJ)": 68.3, "CCSD(T)": 62.5, "ωB97M-V in C-PCM": 56.7}, "energy_without_thermal_terms_by_ωB97M-V_kJ_per_mol": -3.5, "centre": "B2", "centre's_charge": 0.9, "centre's_neighbours": [{"atoms": "B2–O5", "group": "O(Si), which leaves", "length_ang": 3.501, "bond_order": 0, "charge": -1.05, "hydrogen_bonds_accepted": 3}, {"atoms": "B2–O1", "group": "OH", "length_ang": 1.391, "bond_order": 0.95, "charge": -0.8, "hydrogen_bonds_accepted": 0, "angle_from_the_leaving_atom": 86}, {"atoms": "B2–O3", "group": "OH", "length_ang": 1.384, "bond_order": 0.97, "charge": -0.81, "hydrogen_bonds_accepted": 0, "angle_from_the_leaving_atom": 42}, {"atoms": "B2–O4", "group": "OH", "length_ang": 1.405, "bond_order": 0.91, "charge": -0.78, "hydrogen_bonds_accepted": 0, "angle_from_the_leaving_atom": 160}, {"atoms": "B2–O8", "group": "OH", "length_ang": 2.233, "bond_order": 0.21, "charge": -0.92, "hydrogen_bonds_accepted": 2, "angle_from_the_leaving_atom": 85}]}, {"point": "the products' complex", "molecules": "BH₄O₄⁻ + SiH₃O⁻ + 3 H₂O", "free_energy_at_25_C_kJ_per_mol": {"ωB97M-V": 7.6, "PBE0-D3(BJ)": 6.6, "r²SCAN-D4": 1.8, "LC-ωPBE-D3(BJ)": 13.8, "CCSD(T)": 7.2, "ωB97M-V in C-PCM": 4.6}, "energy_without_thermal_terms_by_ωB97M-V_kJ_per_mol": -63.4, "centre": "B2", "centre's_charge": 0.88, "centre's_neighbours": [{"atoms": "B2–O5", "group": "O(Si), which leaves", "length_ang": 3.701, "bond_order": 0, "charge": -1.07, "hydrogen_bonds_accepted": 3}, {"atoms": "B2–O1", "group": "OH", "length_ang": 1.485, "bond_order": 0.76, "charge": -0.8, "hydrogen_bonds_accepted": 1}, {"atoms": "B2–O3", "group": "OH", "length_ang": 1.472, "bond_order": 0.78, "charge": -0.81, "hydrogen_bonds_accepted": 1}, {"atoms": "B2–O4", "group": "OH", "length_ang": 1.488, "bond_order": 0.74, "charge": -0.81, "hydrogen_bonds_accepted": 1}, {"atoms": "B2–O8", "group": "OH", "length_ang": 1.476, "bond_order": 0.79, "charge": -0.84, "hydrogen_bonds_accepted": 0}]}], "barrier": {"at_25_C_kJ_per_mol": {"ωB97M-V": 58.9, "PBE0-D3(BJ)": 55.7, "r²SCAN-D4": 49.9, "LC-ωPBE-D3(BJ)": 68.3, "CCSD(T)": 62.8, "ωB97M-V in C-PCM": 56.8}, "range_over_the_methods_kJ_per_mol": 18.4, "that_range_as_percent_of_ωB97M-V's_barrier": 31, "by_ωB97M-V_it_runs": "from the separate reactants to saddle 2", "its_parts_by_ωB97M-V_kJ_per_mol": {"energy_in_a_vacuum": 227.3, "the_continuum": -230.7, "zero_point_energy": 9.5, "thermal_enthalpy": -2.4, "minus_T_times_entropy": 55.2}, "the_same_rise_by_the_structures'_B3LYP-D4_kJ_per_mol": 51.0}, "rates": [{"celsius": 25, "barrier_by_ωB97M-V_kJ_per_mol": 58.9, "log10_of_the_rate_per_second_with_1_mol_per_L_of_etchant": {"ωB97M-V": 2.5, "PBE0-D3(BJ)": 3.0, "r²SCAN-D4": 4.1, "LC-ωPBE-D3(BJ)": 0.8, "CCSD(T)": 1.8, "ωB97M-V in C-PCM": 2.8}, "log10_of_the_dilute_rate_constant_from_the_separate_reactants_by_ωB97M-V_L_per_mol_s": 2.5}, {"celsius": 80, "barrier_by_ωB97M-V_kJ_per_mol": 69.4, "log10_of_the_rate_per_second_with_1_mol_per_L_of_etchant": {"ωB97M-V": 2.6, "PBE0-D3(BJ)": 3.1, "r²SCAN-D4": 4.5, "LC-ωPBE-D3(BJ)": 1.2, "CCSD(T)": 2.0, "ωB97M-V in C-PCM": 2.9}}], "other_minima": [{"point": "intermediate 2", "what": "an intermediate with the bond broken and nothing in its place", "molecules": "BH₂O₃⁻ + SiH₃O⁻ + 4 H₂O", "free_energy_at_25_C_kJ_per_mol": {"ωB97M-V": 8.3, "PBE0-D3(BJ)": 0.3, "r²SCAN-D4": -4.7, "LC-ωPBE-D3(BJ)": 15.1, "CCSD(T)": 6.4, "ωB97M-V in C-PCM": -0.1}, "energy_without_thermal_terms_by_ωB97M-V_kJ_per_mol": -54.0, "centre": "B2", "centre's_charge": 0.88, "centre's_neighbours": [{"atoms": "B2–O5", "group": "O(Si), which leaves", "length_ang": 3.555, "bond_order": 0, "charge": -1.05, "hydrogen_bonds_accepted": 3}, {"atoms": "B2–O1", "group": "OH", "length_ang": 1.389, "bond_order": 0.97, "charge": -0.8, "hydrogen_bonds_accepted": 0, "angle_from_the_leaving_atom": 41}, {"atoms": "B2–O3", "group": "OH", "length_ang": 1.412, "bond_order": 0.91, "charge": -0.78, "hydrogen_bonds_accepted": 0, "angle_from_the_leaving_atom": 153}, {"atoms": "B2–O4", "group": "O", "length_ang": 1.338, "bond_order": 1.18, "charge": -0.9, "hydrogen_bonds_accepted": 3, "angle_from_the_leaving_atom": 85}]}], "net_reaction": {"about": "That bond's reaction with the neutral reagent, between separate molecules in the continuum with no explicit water, each at 1 mol/L but for water, which is pure. Against eight measured equilibria, ωB97M-V's net reactions are 28 kJ/mol (109%) too favourable for the four in which HF replaces a borate's OH, and 6 (47%) off on average for the rest.", "smiles": "O + O[B-](O)(O)O[SiH3] >> O[B-](O)(O)O + O[SiH3]", "free_energy_at_25_C_kJ_per_mol": {"ωB97M-V": 7.0, "PBE0-D3(BJ)": 5.8, "r²SCAN-D4": 7.7, "LC-ωPBE-D3(BJ)": 6.3, "CCSD(T)": 7.4, "ωB97M-V in C-PCM": 11.4}, "energy_without_thermal_terms_by_ωB97M-V_kJ_per_mol": 20.9}, "other_saddles_or_held_points": {"about": "These are the structures' own B3LYP-D4 energies, with no thermal terms, above the reactants' complex. None is on the paths above.", "list": [{"between": ["intermediate 2", "intermediate 1"], "is_a_saddle": true, "energy_kJ_per_mol": -0.9, "changing_bonds_ang": ["O–H 1.23", "O–H 1.20"]}, {"between": ["the reactants' complex", "intermediate 2"], "is_a_saddle": true, "energy_kJ_per_mol": 36.8, "changing_bonds_ang": ["B–O 2.09"]}, {"between": ["the products' complex", "intermediate 2"], "is_a_saddle": true, "energy_kJ_per_mol": 51.0, "changing_bonds_ang": ["B–O 1.66", "O–H 1.46", "O–H 1.28", "O–H 1.15", "O–H 1.06"]}]}, "starts_in_the_search": 7934, "doubts": ["With a charge of -2, the continuum's errors are likely to be much larger than usual."], "series": ["B⁻–OSiH₃, with OH or F on the centre, in which what changes is the number of F groups on the centre", "[B(OH)₃–OSiH₃]⁻ with each etchant"], "structures_ang": {"the separate cluster": ["O 1.866 -0.916 0.755", "B 0.520 -0.709 0.184", "O 0.493 -0.813 -1.287", "O -0.373 -1.738 0.744", "O 0.063 0.669 0.531", "Si -1.081 1.557 -0.217", "H 2.458 -0.204 0.475", "H 0.748 -1.704 -1.563", "H -0.319 -1.740 1.709", "H -2.317 0.776 -0.502", "H -0.611 2.137 -1.506", "H -1.446 2.687 0.677"], "the reactants' complex": ["O 0.281 1.904 0.765", "B -0.807 1.367 -0.019", "O -0.416 1.280 -1.448", "O -1.996 2.237 0.072", "O -1.171 -0.027 0.480", "Si -2.648 -0.719 0.401", "O 2.067 0.115 -1.773", "O 0.940 -1.512 1.474", "O 1.330 -2.503 -1.131", "O 2.571 0.395 0.775", "H 1.102 1.346 0.762", "H -1.111 0.867 -1.979", "H -2.246 2.371 0.996", "H -3.620 -0.121 1.357", "H -2.493 -2.155 0.750", "H -3.241 -0.631 -0.963", "H 1.172 0.531 -1.756", "H 1.169 -2.302 -0.181", "H 1.657 -0.817 1.309", "H 0.128 -1.030 1.195", "H 1.606 -1.624 -1.483", "H 2.385 0.252 -0.822", "H 3.340 0.775 1.221"], "saddle 1": ["O 1.728 -1.730 -1.128", "B 0.869 -1.227 -0.124", "O 1.550 -0.614 0.922", "O -0.324 -1.944 0.059", "O 0.117 0.436 -1.068", "Si -1.194 0.223 -1.983", "O -0.198 2.307 0.879", "O 2.291 1.543 -2.059", "O 0.027 0.448 2.791", "O -1.956 -0.962 2.051", "H 1.238 -2.241 -1.787", "H 0.974 -0.251 1.663", "H -0.911 -1.580 0.763", "H -1.098 -0.963 -2.890", "H -2.451 0.047 -1.193", "H -1.438 1.401 -2.876", "H -0.108 1.725 1.683", "H 1.460 1.112 -1.692", "H 2.978 0.869 -1.952", "H 0.311 0.458 3.716", "H -2.591 -0.342 1.664", "H -0.080 1.661 0.133", "H -1.195 -0.372 2.429"], "intermediate 1": ["O -1.512 2.804 -2.022", "B -0.735 1.814 -1.436", "O -0.773 0.554 -1.949", "O 0.012 2.230 -0.364", "O 0.576 -1.364 -0.901", "Si 1.536 -2.353 -1.730", "O -1.008 -2.099 1.193", "O -1.562 2.208 2.139", "O 1.405 0.388 0.920", "O -0.384 -0.048 2.797", "H -2.025 2.469 -2.772", "H -0.206 -0.172 -1.511", "H -0.441 -1.886 0.409", "H 1.292 -3.796 -1.415", "H 2.990 -2.116 -1.460", "H 1.368 -2.220 -3.213", "H -0.788 -1.376 1.850", "H -1.132 2.381 1.282", "H -1.120 1.354 2.454", "H 1.193 -0.334 0.265", "H 0.772 0.215 1.693", "H -0.030 -0.179 3.688", "H 0.570 1.526 0.086"], "saddle 2": ["O -0.657 -1.427 1.773", "B -0.368 -0.068 1.818", "O 0.651 0.534 1.100", "O -0.757 0.540 3.023", "O 1.325 -0.572 -1.204", "Si 2.677 -0.273 -2.019", "O 0.359 -2.818 -0.383", "O -2.030 0.670 0.522", "O -2.017 3.177 1.081", "O -1.194 0.172 -1.930", "H -0.358 -3.053 -0.991", "H -2.838 0.226 0.814", "H -0.506 1.473 3.047", "H 3.649 0.570 -1.251", "H 3.420 -1.520 -2.391", "H 2.433 0.454 -3.306", "H 0.773 -1.980 -0.776", "H -0.304 -1.902 0.986", "H -2.038 2.166 0.875", "H -1.564 0.347 -1.007", "H 0.908 0.088 0.240", "H -1.306 3.283 1.728", "H -0.256 -0.089 -1.750"], "the products' complex": ["O -1.439 -0.806 1.931", "B -0.715 0.475 1.734", "O 0.521 0.187 0.988", "O -1.631 1.400 1.013", "O 0.289 -1.060 -1.480", "Si 1.713 -1.027 -2.217", "O -1.084 -2.776 0.015", "O -0.353 1.129 3.007", "O 1.726 2.392 0.010", "O -1.673 0.732 -1.686", "H -1.282 -2.137 0.739", "H 0.329 0.615 3.461", "H -1.258 2.293 1.009", "H 2.292 0.355 -2.307", "H 2.756 -1.853 -1.526", "H 1.670 -1.533 -3.628", "H -0.536 -2.220 -0.606", "H -2.309 -0.650 2.323", "H 1.990 2.116 -0.881", "H -1.720 1.006 -0.741", "H 0.363 -0.290 0.138", "H 1.278 1.586 0.390", "H -0.927 0.068 -1.685"], "intermediate 2": ["O 0.245 0.998 -1.445", "B -0.817 1.548 -0.739", "O -1.160 2.829 -1.226", "O -1.459 0.972 0.283", "O 1.147 -1.415 -0.767", "Si 1.804 -2.330 -1.916", "O -1.361 -1.726 0.170", "O -3.369 2.354 1.434", "O 2.205 -0.938 1.561", "O 0.155 0.759 2.466", "H 0.532 0.089 -1.146", "H -1.902 3.196 -0.724", "H -0.436 -1.758 -0.187", "H 0.948 -3.501 -2.291", "H 3.129 -2.903 -1.516", "H 2.048 -1.579 -3.189", "H -1.492 -0.742 0.249", "H -2.627 1.826 0.997", "H -2.924 2.901 2.098", "H 1.841 -1.135 0.637", "H 3.028 -0.451 1.408", "H 0.893 0.175 2.179", "H -0.425 0.833 1.665"]}, "run_times": ["search by a learned potential (OrbMol-v2) plus a model of solvation, 3 runs (11 to 23 atoms): 84 to 1,641 s each on 16 vCPUs (AMD EPYC, Intel Xeon).", "convergence of saddles, with the descents to their ends, by B3LYP-D4 in C-PCM water, in PySCF, 5 runs (23 atoms): 324 to 964 s each on 8 vCPUs (AMD EPYC, Intel Xeon).", "relaxation of the lowest candidates by B3LYP-D4 in C-PCM water, in PySCF, 4 runs (23 atoms): 243 to 574 s each on 8 vCPUs (AMD EPYC, Intel Xeon).", "vibrations by B3LYP-D4 in C-PCM water, in PySCF, 6 runs (23 atoms): 418 to 593 s each on 16 vCPUs (AMD EPYC, Intel Xeon).", "def2-TZVPD single points in PySCF, in four functionals in SMD water, and in ωB97M-V also in C-PCM and a vacuum, 13 runs (3 to 23 atoms): 18 to 829 s each on 4 vCPUs (AMD EPYC, Intel Xeon).", "relaxation of the lowest candidates by B3LYP-D4 in C-PCM water, in PySCF, 5 runs (3 to 12 atoms): 17 to 126 s each on 4 vCPUs (AMD EPYC, Intel Xeon).", "vibrations by B3LYP-D4 in C-PCM water, in PySCF, 5 runs (3 to 12 atoms): 7 to 203 s each on 4 vCPUs (AMD EPYC).", "search by a learned potential (OrbMol-v2) plus a model of solvation, 3 runs (3 to 9 atoms): 10 to 204 s each on 4 vCPUs (AMD EPYC)."]}